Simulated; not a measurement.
{"formula": "K3Zn(NO3)Cl4", "space_group": "Pnma", "property": "lattice thermal conductivity", "of": {"temperature_K": 600}, "method": {"name": "the phonons' Boltzmann equation with three-phonon, four-phonon and isotope scattering, and wave-like tunnelling between branches, on forces from r²SCAN", "program": "The DFT code, phono3py 4.13 and FourPhonon 1.3, with our own scripts for the force constants", "known_error": "In our tests near 300 K, some in PBEsol, crystals that were too anharmonic for this method or had imaginary modes came out at 0.3 to 4 times the measured value."}, "notes": ["An element's sites are numbered in the order in which the structure lists them.", "Wavevectors q are in the reciprocal axes of the conventional cell.", "The remaining notes are on the crystal's structure and ground state.", "The gap in r²SCAN is typically 20 to 30% too narrow, by our tests."], "caution": "Some of these results are doubtful; see the notes after them.", "structure": {"cell": {"a": 9.248, "b": 9.672, "c": 12.004}, "sites": [["K", "4c", 0.0768, 0.25, 0.0393], ["K", "8d", 0.1252, 0.5057, 0.317], ["Zn", "4c", 0.178, 0.25, 0.5913], ["N", "4c", 0.342, 0.25, 0.2696], ["Cl", "4c", 0.124, 0.25, 0.7767], ["Cl", "4c", 0.4652, 0.25, 0.0022], ["Cl", "8d", 0.193, 0.5588, 0.0501], ["O", "4c", 0.2117, 0.25, 0.2401], ["O", "8d", 0.0947, 0.6376, 0.786]], "relaxed_in": "r²SCAN", "starting_structure": "a measured one from the Crystallography Open Database"}, "values": {"conductivity_W_per_m_K": null}, "ground_state": {"method": "r²SCAN", "program": "dft", "energy_above_hull_meV_per_atom": 0, "magnetic_order": "none"}, "notes_on_the_results": {"notes": ["The conductivity isn't settled, since at 600 K the calculated widths of its phonons are on average 56.6% of their frequencies, counting none as over 100%, and we trust this perturbation theory only up to 8%. Without four-phonon scattering, whose calculated rates are unsure once they are so high, the mean width would be 12.8%. The fitted force constants give no imaginary phonon.", "The solution itself came to 0.47 W/(m K), as a mean over directions. That and the figures below may be far off, and count as no values. In our tests, crystals that were too anharmonic mostly came out at 0.4 to 0.9 times their measured conductivities, but CuI at 4 times. The force constants were fitted to the forces in 36 randomly displaced supercells, with Born charges found by perturbation theory with r²SCAN.", "By direction, the solution came to 0.53 W/(m K) along a, 0.62 along b and 0.26 along c.", "The heat capacity is 1.72 MJ/(m³ K). In displacements as large as classical thermal motion's, the cubic forces are 25% of the harmonic ones. The strongest bonds set that figure, which says little of a loosely held atom. Over all the modes, most of which carry little heat, the phonons' widths are on average 56.6% of their frequencies, and would be 12.8% without four-phonon scattering. Four-phonon collisions make 49% of the scattering of those that carry the heat.", "Half of the heat is carried by phonons below 25 cm⁻¹, and nine tenths below 66, in a spectrum that reaches 1435 and whose widest gap runs from 312 to 718. Half is carried by free paths of over 1.5 nm, in modes that hold 0.52% of the heat capacity. Half is carried by phonons that are faster than 1.7 km/s, and half by those that live longer than 0.86 ps. These medians follow whichever modes still carry the heat, so more scattering can raise them. Those figures are of the mean over directions. In the worst one, half of the heat is carried by modes that hold 0.22% of the heat capacity, and the carriers' velocities have a median component that way of 1.4 km/s, and their lifetimes a median of 0.60 ps. In the best, those are 0.20%, 1.5 km/s and 0.92 ps.", "By frequency, in steps of 20 cm⁻¹ from zero, the shares of the heat are 24, 56, 8, 4, 1, 1 and 1%, with 4% above 140. By branch, counted from the lowest at each wavevector, the first 6 carry 27, 22, 18, 4, 9 and 2%, and the other 138 together 17%.", "These are the 8 modes with the largest shares of the heat on this mesh of 75 wavevectors, each with its number of equivalent wavevectors, its frequency, speed and lifetime, and their joint share: branch 3 at q = (0, 1/5, 0), ×2, 25 cm⁻¹, 3.4 km/s, 2.1 ps, 7.8%; branch 3 at q = (1/5, 0, 0), ×2, 21 cm⁻¹, 2.8 km/s, 2.1 ps, 5.6%; branch 2 at q = (0, 0, 1/3), ×2, 17 cm⁻¹, 1.8 km/s, 2.8 ps, 4.4%; branch 2 at q = (0, 1/5, 1/3), ×4, 25 cm⁻¹, 2.3 km/s, 0.92 ps, 3.6%; branch 1 at q = (0, 1/5, 0), ×2, 11 cm⁻¹, 1.5 km/s, 4.3 ps, 3.2%; branch 1 at q = (1/5, 1/5, 1/3), ×8, 21 cm⁻¹, 1.5 km/s, 1.1 ps, 3.1%; branch 1 at q = (1/5, 1/5, 0), ×4, 16 cm⁻¹, 1.5 km/s, 2.1 ps, 2.8%; branch 2 at q = (0, 1/5, 0), ×2, 14 cm⁻¹, 2.0 km/s, 2.2 ps, 2.8%. The modes nearest Γ also stand for the longer waves that the mesh misses, so their shares, and those of the lowest frequencies, depend on the mesh. The four-phonon rates are sampled at random, so the lifetime and share of a mode that is scattered mostly that way can be far off.", "It would be 22% higher without four-phonon scattering, the same with one isotope of each element, and the same by relaxation times. Tunnelling between modes gives 90% of it, or 0.42 W/(m K), which is left out of the shares of the heat above. Our own correction for the longest sound waves, which phono3py's mesh samples poorly, gives 2% of the conductivity. In grains of 100 nm, whose walls scatter every phonon, it is 0.47 W/(m K), or 100% as much. That includes 0.42 W/(m K) of tunnelling, which was calculated again with the walls' scattering added to the modes' widths. Of the heat in those grains, tunnelling aside, half is carried below 26 cm⁻¹ and nine tenths below 68, and the lowest three branches carry 67%. With tunnelling, the conductivity within such a grain is 0.53 W/(m K) along a, 0.62 along b and 0.26 along c. Tunnelling isn't calculated again for the mean values without four-phonon scattering and with one isotope of each element, but is held at 0.42 W/(m K).", "By the fitted force constants, the lowest optical mode at Γ is 32 cm⁻¹, moving the atoms mostly along b, with 33% of its kinetic energy on Cl (14% on Cl2 and 11% on Cl3), 32% on K (29% on K2), 18% on O (12% on O2) and 12% on Zn; and the lowest mode of the waves that double the cell, at q = (0, 0, 1/2), is 20 cm⁻¹, moving the atoms mostly along b, with 35% of its kinetic energy on Cl (16% on Cl3), 31% on K (22% on K2), 16% on Zn and 14% on O. Under 40 cm⁻¹ the fit can be off by tens of cm⁻¹, and can hide a weak instability. A mode can be low because its atoms are heavy, so these shares needn't show which atom is held most loosely.", "At 600 K its phonons are strongly damped. Heat then also shifts their frequencies, which is left out, and can change the value by a third or more. The widths and the four-phonon share may be too high, and the conductivity too low, since the crystal has stiff bonds, with phonons up to 1435 cm⁻¹, and where such bonds swing, as in a molecular ion, this method can overstate four-phonon scattering.", "A separate calculation of its harmonic spectrum, by frozen waves, found no imaginary mode at its own wavevectors."]}, "run_times": {"this_property": ["Drawing of randomly displaced supercells: 7 s on 4 vCPUs (AMD EPYC).", "r²SCAN single point, 40 runs: from 14 s (144 atoms, 1 k-point) to 2.3 min (240 atoms, 2 k-points) on 16 vCPUs (Intel Xeon), summing to 35 min.", "r²SCAN DFPT permittivity and Born charges with their ground state (48 atoms, 8 k-points, further k-points of its own for the field's response): 98 s on 16 vCPUs (Intel Xeon).", "phono3py and FourPhonon, phonon Boltzmann transport with three-phonon scattering and randomly sampled four-phonon processes, after a fit of force constants to given forces (48 atoms, 75 three-phonon q-points): 5.4 min on 16 vCPUs (AMD EPYC).", "Together these used 11 vCPU-hours."]}}